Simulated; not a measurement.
{"formula": "Rb2SiO3", "space_group": "P2_1/c", "property": "orbital make-up of the electronic states", "method": {"name": "r²SCAN, with Löwdin's projections of the states", "program": "our DFT code", "known_error": "In our tests on 61 crystals, our DFT code and VASP agreed within 0.05 eV on a centre and 1 point on a share nine times in ten, but another choice of orbitals often changes a share by 10 to 60% of itself, and typically moves a centre by 0.1 eV, or by 0.3 for an early metal's d and 0.7 for a metal's p."}, "notes": ["Our DFT code projects the states on free atoms' orbitals, made orthogonal by Löwdin's method, and our own script averages over energy, so counts and shares are approximate.", "A shell's centre is the mean energy of the middle 80% of its filled states, over all its element's atoms, and its marks are the means around their 10% and 90% points. Its count includes its share of the bonds, so a formally empty shell has one too.", "What a shell has below the lowest energy that is counted, as in the 2s bands of N, O and F, is left out, so its count can be short.", "Energies are from the valence-band top, and states are counted down to −12 eV, or −17 for Rb 4p. A shell may have gaps between its marks, so its centre is a mean and needn't be a level. Weight in a distant band can pull a mark far out, and the centre too.", "The shares of the highest filled and the lowest empty state are means over any states that are degenerate with them. Those within 0.3 eV can differ, since a flatter band nearby can outweigh that state.", "These states are calculated without spin–orbit coupling, which would split Rb 4p.", "The remaining notes are on the crystal's structure and ground state.", "The gap in r²SCAN is typically 20 to 30% too narrow, by our tests."], "caution": "Some of these results are doubtful; see the notes after them.", "structure": {"cell": {"a": 6.528, "b": 13.294, "c": 16.369, "beta": 107.73}, "sites": [["Rb", "4e", 0.006, 0.1105, 0.4167], ["Rb", "4e", 0.1091, 0.1205, 0.8629], ["Rb", "4e", 0.1273, 0.6937, 0.3038], ["Rb", "4e", 0.2787, 0.5858, 0.5302], ["Rb", "4e", 0.3457, 0.5106, 0.7801], ["Rb", "4e", 0.4385, 0.6528, 0.9937], ["Si", "4e", 0.1681, 0.1271, 0.6356], ["Si", "4e", 0.2715, 0.1522, 0.1045], ["Si", "4e", 0.4563, 0.2447, 0.2834], ["O", "4e", 0.0598, 0.5938, 0.8552], ["O", "4e", 0.1061, 0.0652, 0.1113], ["O", "4e", 0.1341, 0.2391, 0.5853], ["O", "4e", 0.2785, 0.0511, 0.5855], ["O", "4e", 0.2981, 0.7305, 0.6643], ["O", "4e", 0.3086, 0.1969, 0.336], ["O", "4e", 0.3355, 0.1505, 0.7342], ["O", "4e", 0.3982, 0.1344, 0.036], ["O", "4e", 0.4534, 0.1695, 0.2009]], "relaxed_in": "r²SCAN", "starting_structure": "a measured one from the Crystallography Open Database"}, "values": {"filled_shells": {"Rb 4p": {"electrons_per_atom": 6.0, "centre_eV": -9.45, "lower_mark_eV": -9.9, "upper_mark_eV": -8.9}, "Si 3p": {"electrons_per_atom": 1.0, "centre_eV": -3.72, "lower_mark_eV": -7.1, "upper_mark_eV": -1.1}, "O 2p": {"electrons_per_atom": 5.2, "centre_eV": -1.88, "lower_mark_eV": -5.4, "upper_mark_eV": -0.2}}, "shares_within_0.3_eV_of_the_valence_band_top_percent": {"O 2p": 97, "the rest": 3}, "shares_within_0.3_eV_of_the_conduction_band_bottom_percent": {"O 2p": 2, "the rest": 98}, "shares_of_the_highest_filled_state_percent": {"O 2p": 97, "the rest": 3}, "shares_of_the_lowest_empty_state_percent": {"the rest": 100}}, "ground_state": {"method": "r²SCAN", "program": "our DFT code", "energy_above_hull_meV_per_atom": 0, "magnetic_order": "none"}, "notes_on_the_results": {"notes": ["The highest energy at which Rb 4p holds most of the states is −8.87 eV, and the next band begins 1.60 eV above that.", "The rest of the states lies in shells that aren't named, such as most elements' outer s, or in no orbital, as between the atoms. At the conduction-band bottom it is so large that the named shells are a poor description. Most metals' empty p shells aren't projected on, so their neighbours' counts and shares take in part of that weight."]}, "run_times": {"this_property": ["Our DFT code, r²SCAN single point with density of states (72 atoms, 36 k-points, 180-point k-mesh for the density of states): 9.7 min on 16 vCPUs (AMD EPYC)."]}}